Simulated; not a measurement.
{"formula": "V2RhPtH", "space_group": "P4/mmm", "property": "relaxed structure and formation energy", "method": {"name": "r²SCAN", "program": "dft", "known_error": "On magnetic metals in our tests, it missed measured formation enthalpies by 0.08 eV per atom and volumes by 2% on average. Its competing phases and elements may have used any of our builds. Put on one zero, their energies agreed within 0.13 meV per atom in nine of ten, but about one magnetic run in fifty ended in another state."}, "notes": ["A learned potential took the relaxation's first steps, and DFT finished it. No distortion of lower symmetry was looked for, except any that an order of spins or orbitals brings, so the crystal may be unstable against one.", "The values with spin–orbit coupling rest on a further run, with no atom moved and the spins started along c. All the others leave it out.", "The hull is built from a list of measured and predicted phases of these elements, in the same method. Most of those were relaxed by a learned potential and then loosely by DFT, which in a few left the potential's cell as it was.", "In our tests the cohesive energies of 22 transition metals missed by 0.4 eV per atom on average, and a compound carries its elements' errors in proportion.", "The states at the Fermi level are averaged over about 0.1 eV.", "The formation energy leaves out zero-point energy, which matters with so much hydrogen.", "The formation energy is relative to bcc V, fcc Rh, fcc Pt and H₂ molecules.", "Our list of phases has no other structure of this formula, so none was compared."], "caution": "Some of these results are doubtful; see the notes after them.", "values": {"formation_energy_eV_per_atom": -0.473, "energy_above_hull_meV_per_atom": 12, "cohesive_energy_eV_per_atom": 5.03, "band_gap_eV": 0.0, "states_at_fermi_level_per_eV_per_atom": 0.49, "unenhanced_sommerfeld_coefficient_mJ_per_K2_per_mol_of_atoms": 1.15, "density_g_per_cm3": 11.64, "volume_Å3_per_atom": 11.44, "magnetic_order": "antiferromagnetic", "kind_of_order_is_decided_in_this_method": true, "net_moment_μB_per_formula_unit": 0.0, "formation_energy_with_spin_orbit_eV_per_atom": -0.472, "band_gap_with_spin_orbit_eV": 0.0, "states_at_fermi_level_with_spin_orbit_per_eV_per_atom": 0.49, "dimensions_of_bonding": 3, "is_polar": false, "nearest_neighbours_Å": {"Rh–H": 1.91, "V–H": 1.93, "V–Pt": 2.72}, "neighbours": {"V": "2 H at 1.93 Å (180° apart), 4 Rh at 2.72 Å, 4 Pt at 2.72 Å and 4 V at 2.74 Å", "Rh": "2 H at 1.91 Å (180° apart), 8 V at 2.72 Å and 4 Pt at 2.74 Å", "Pt": "8 V at 2.72 Å and 4 Rh at 2.74 Å [cuboctahedron]", "H": "2 Rh at 1.91 Å and 4 V at 1.93 Å [HRh₂V₄ octahedron]"}, "shortest_distances_of_other_pairs_Å": {"Rh–Rh": 3.82, "Pt–Pt": 3.82}, "lowest_mixture_of_other_formulas": [{"formula": "VPt", "space_group": "Pmma", "share_of_atoms": 0.4, "formation_energy_eV_per_atom": -0.678, "structure_is_from": "the Materials Project"}, {"formula": "VH2", "space_group": "I4/mmm", "share_of_atoms": 0.3, "formation_energy_eV_per_atom": -0.282, "structure_is_from": "the Materials Project"}, {"formula": "VRh3", "space_group": "P6_3/mmc", "share_of_atoms": 0.2, "formation_energy_eV_per_atom": -0.424, "structure_is_from": "the Materials Project"}, {"formula": "VRh", "space_group": "Cmmm", "share_of_atoms": 0.1, "formation_energy_eV_per_atom": -0.442, "structure_is_from": "the Materials Project"}], "energy_above_that_mixture_meV_per_atom": 12}, "structure": {"cell": {"a": 3.869, "c": 3.821}, "sites": [["V", "2e", 0, 0.5, 0.5], ["Rh", "1a", 0, 0, 0], ["Pt", "1c", 0.5, 0.5, 0], ["H", "1b", 0, 0, 0.5]], "relaxed_in": "r²SCAN", "before_relaxation": {"source": "a calculated one from the Open Quantum Materials Database", "space_group": "P4/mmm", "cell": {"a": 3.858, "c": 3.852}, "sites": [["V", "2e", 0, 0.5, 0.5], ["Rh", "1a", 0, 0, 0], ["Pt", "1c", 0.5, 0.5, 0], ["H", "1b", 0, 0, 0.5]]}}, "notes_on_the_results": {"notes": ["The VRh₃ in the mixture lies 9 meV per atom below a measured form, which is in space group Pm-3m (COD 1523066).", "Only some starts reach its moments, and DFT often gives such a metal moments that the real one lacks, so this one's may not be real."]}, "run_times": {"relaxation_and_ground_state": ["The learned potential PET-OMat, first guess at the structure, which DFT may not use (5 atoms): 5 s on 4 vCPUs (AMD EPYC).", "r²SCAN single point, 14 runs: from 3 s (5 atoms, 600 k-points, light settings) to 12 s (5 atoms, 1,458 k-points, spin-polarised) on 4 vCPUs (AMD EPYC), summing to 89 s.", "r²SCAN relaxation, 5 runs (5 atoms): from 7 s to 33 s (both of those: 640 k-points, spin-polarised, 5 steps) on 4 vCPUs, summing to 85 s.", "r²SCAN relaxation, 2 runs (5 atoms, spin-polarised): 9 s (640 k-points, 6 steps) and 17 s (1,458 k-points, 4 steps) on 16 vCPUs.", "r²SCAN single point with band energies (5 atoms, 1,458 k-points, bands at 585 k-points, spin-polarised): 14 s on 16 vCPUs (Intel Xeon).", "r²SCAN single point with density of states (5 atoms, 432 k-points, 3,456-point k-mesh for the density of states, spin-polarised): 15 s on 16 vCPUs (Intel Xeon).", "r²SCAN+SOC single point with density of states (5 atoms, 432 k-points, 3,456-point k-mesh for the density of states): 54 s on 16 vCPUs (Intel Xeon).", "Together these used 41 vCPU-minutes."]}}